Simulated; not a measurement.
{"material": "amorphous Ta₈₅La₁₅ oxide", "nominal_atomic_percent": {"La": 4.48, "O": 70.15, "Ta": 25.37}, "how_its_cells_were_made": "The learned potential PET-MAD-S 1.6 cooled 6 melts of about 100 atoms (starting temperature 4100 to 4400 K) at 91 to 98 K/ps, with its pressure corrected to DFT's, to 45% of their starting temperature, and then to 300 K in a few ps. VASP, in r²SCAN+rVV10 without spin, then relaxed each glass's atoms and volume at 0 K. Springs kept the hot anions from pairing. So fast a quench leaves more disorder than a real glass has, and the composition may really crystallise or unmix.", "cell": "Number 2 of 6. One cell's values scatter about the glass's.", "atoms_in_the_cell": {"La": 4, "O": 71, "Ta": 26}, "structure": {"method": "A learned potential's quench, last relaxed in r²SCAN+rVV10 by our DFT code.", "cubic_cell_side_angstrom": 11.609, "positions_angstrom": {"La": [[4.84, 0.11, 2.83], [1.1, 5.65, 2.16], [9.24, 0.75, 7.88], [5.83, 5.97, 5.79]], "O": [[3.21, 0.62, 11.06], [6.94, 5.81, 11.49], [6.42, 10.09, 2.57], [4.11, 7.56, 6.05], [10.73, 6.18, 3.19], [1.88, 3.74, 3.44], [4.05, 2.31, 1.52], [1.85, 7.68, 2.98], [8.59, 7.99, 2.81], [7.78, 2.62, 8.63], [5.34, 2.22, 9.46], [3.51, 5.09, 1.8], [8.5, 7.84, 11.07], [2.63, 0.51, 7.29], [1.19, 9.33, 7.65], [1.05, 10.46, 10.08], [7.13, 3.91, 6.4], [8.73, 3.48, 3.74], [5.91, 3.51, 0.05], [4.37, 11.46, 5.37], [6.02, 0.92, 0.05], [5.21, 10.42, 10.18], [7.79, 7.57, 8.03], [5.9, 7.88, 9.82], [9.77, 9.12, 7.92], [11.4, 7.3, 8.37], [8.7, 1.81, 5.51], [0.67, 0.06, 0.85], [0.52, 10.29, 3.51], [0.53, 0.74, 5.49], [5.76, 4.33, 2.53], [6.55, 1.3, 3.67], [2.19, 2.69, 5.92], [11.35, 11.28, 7.91], [9.82, 3.01, 7.43], [0.22, 1.57, 3.06], [8.21, 0.99, 10.41], [5.19, 2.25, 6.82], [1.57, 5.62, 9.65], [11.1, 8.25, 10.59], [5.66, 7.17, 1.65], [4.63, 4.69, 8.18], [10.76, 7.08, 5.72], [9.38, 6.17, 9.43], [3.55, 7.16, 8.91], [11.48, 5.9, 0.25], [4.28, 5.89, 11.09], [9.29, 5.29, 7.13], [8.61, 10.88, 6.24], [2.2, 9.88, 5.41], [11.0, 3.62, 5.13], [8.63, 8.16, 5.8], [4.31, 4.63, 4.72], [7.16, 5.01, 8.91], [8.4, 5.61, 4.79], [10.38, 9.93, 1.41], [3.29, 3.55, 10.49], [4.11, 9.34, 3.91], [7.49, 10.59, 8.69], [8.27, 2.09, 1.57], [3.83, 1.97, 4.07], [3.89, 9.67, 7.88], [10.02, 10.52, 10.09], [6.3, 7.65, 4.34], [3.06, 9.13, 11.0], [8.72, 3.68, 10.77], [10.92, 4.29, 9.51], [2.74, 10.35, 1.83], [7.8, 10.13, 0.11], [9.48, 0.19, 3.13], [6.09, 9.52, 6.3]], "Ta": [[7.44, 6.78, 9.93], [7.81, 9.48, 7.04], [6.09, 3.35, 8.15], [8.96, 3.76, 5.67], [11.22, 11.45, 2.43], [3.75, 1.52, 5.96], [6.9, 11.14, 10.49], [9.49, 6.98, 4.23], [9.12, 4.16, 8.86], [3.43, 5.37, 9.55], [8.32, 1.65, 3.59], [4.22, 9.36, 5.97], [6.73, 8.31, 2.73], [1.23, 11.09, 6.7], [0.79, 2.58, 4.61], [4.23, 8.84, 9.54], [9.64, 9.34, 11.43], [11.37, 6.06, 10.05], [2.28, 9.36, 3.42], [5.43, 5.39, 0.99], [4.34, 2.21, 11.24], [2.12, 10.81, 11.53], [7.58, 2.43, 11.54], [11.43, 9.41, 8.92], [9.75, 7.17, 7.33], [3.96, 3.75, 3.15]]}}, "density": {"method": "The volume that VASP's r²SCAN+rVV10 gave after the learned potential's quench.", "known_error": "It was 4% from the measured density (root mean square) in 45 oxide glasses and dense films.", "g_per_cm3": 6.79}, "thermal_conductivity": {"method": "Calculated by the harmonic theory of Allen and Feldman, in r²SCAN+rVV10 without spin, by our plane-wave PAW DFT code. That relaxed the cell's atoms again at its volume, to 0.003 eV/Å, and found its force constants by perturbation theory, at 500 eV and Γ. They were interpolated to 4×4×4 wavevectors, with the long-ranged forces of the Born charges. A mode's diffusivity sums its couplings to the others by the heat flux, and we gave that sum's delta function a Gaussian's standard deviation of 1 meV, which is four spacings of the lower half of the modes. The modes have Bose–Einstein statistics, and the structure is frozen at every temperature. Anharmonicity, the long free paths of sound waves, any electrons' heat and a film's interfaces are left out.", "known_error": "It usually reads low, and it failed its check on films. For about 55 bulk oxide glasses at room temperature, it gave a median 0.8 of the measured value, and 0.65 to 1.1 for eight in ten. About a quarter of those were measured as diffusivities, which we multiplied by our own heat capacities. For 19 oxide and nitride films the median was 0.8 too, but that range was 0.5 to 1.6, and it predicted the changes between one laboratory's films no better than assuming none. In–Zn and In–Ga–Zn oxides read 0.45 to 0.75, and no oxide of Hf or Zr could be checked. Other temperatures are nearly unchecked, and the cold values can be much lower still, as Si₃N₄'s was at 100 K.", "at_300_k_w_per_m_k": 0.595, "along_x_y_and_z_at_300_k_w_per_m_k": [0.575, 0.618, 0.593], "by_temperature_w_per_m_k": {"100 K": 0.327, "150 K": 0.428, "200 K": 0.501, "250 K": 0.555, "300 K": 0.595, "400 K": 0.65, "500 K": 0.682, "600 K": 0.702}}, "dielectric_response": {"method": "Perturbation theory in r²SCAN+rVV10 by our DFT code, on a shifted 2×2×2 mesh, with the ions' part from the harmonic modes at Γ. One soft mode can dominate that part in a cell.", "known_error": "These weren't themselves checked against measurements. In 356 oxide cells both constants were a median 2% above those of a method in VASP, whose static constant erred by about 25% against measured oxides. That one was 1.6 to 1.8 times too high for five of nine films with much La or Zr, and only 0.4 to 0.6 of the four highest measured constants, those of Nb₂O₅, SrTa₂O₆, LaLuO₃ and a bismuth borate.", "electronic_dielectric_constant": 3.9, "static_dielectric_constant": 18.5, "mean_born_charges_e": {"La": 4.53, "O": -2.41, "Ta": 5.88}}, "run_times": ["r²SCAN+rVV10 relaxation, perturbation theory with a field and Allen–Feldman sums in our DFT code (101 atoms): 1,057 s on 16 vCPUs (AMD EPYC)."]}